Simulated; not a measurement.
{"material": "amorphous Si₇₇N₁₈B₅ at 2.387 g/cm³", "nominal_atomic_percent": {"B": 5.0, "N": 18.0, "Si": 77.0}, "how_its_cells_were_made": "Learned potentials (NEPs) cooled 6 melts of about 100 atoms (starting temperature 2900 to 3400 K) at 6.4 to 7.5 K/ps, at the stated density. Of several coolings of each, the amorphous one of lowest energy was annealed by the learned potential PET-MAD. The amorphous ones were 6 from NEP89. VASP, in r²SCAN+rVV10 without spin, then relaxed each glass's atoms at 0 K. Springs hindered gas molecules from forming while it was hot. The density is an input. So fast a quench leaves far more dangling bonds than a real film has, and the composition may really crystallise or unmix.", "cell": "Number 4 of 6. One cell's values scatter about the glass's.", "atoms_in_the_cell": {"B": 5, "N": 19, "Si": 79}, "structure": {"method": "A learned potential's quench, last relaxed in r²SCAN+rVV10 by our DFT code.", "cubic_cell_side_angstrom": 12.088, "positions_angstrom": {"B": [[5.47, 3.86, 5.86], [10.08, 9.06, 0.42], [7.72, 2.86, 7.74], [6.56, 2.58, 6.52], [6.8, 2.11, 10.13]], "N": [[6.83, 3.14, 11.14], [10.49, 0.75, 1.44], [6.46, 5.85, 7.95], [2.77, 7.43, 3.63], [10.31, 10.44, 0.04], [9.61, 0.58, 10.31], [6.52, 10.02, 1.94], [1.72, 7.49, 0.82], [9.09, 10.92, 3.03], [11.15, 8.09, 0.21], [8.08, 11.75, 0.56], [3.7, 9.43, 1.82], [4.3, 6.94, 6.21], [8.89, 8.64, 1.09], [5.31, 8.45, 3.91], [0.16, 12.04, 11.28], [8.13, 8.23, 3.39], [6.97, 6.84, 5.48], [11.87, 2.41, 10.03]], "Si": [[11.63, 5.06, 7.32], [4.79, 11.67, 4.36], [2.27, 4.73, 10.52], [4.4, 3.55, 4.12], [7.57, 10.7, 5.77], [11.53, 0.63, 7.6], [2.54, 10.61, 1.15], [7.58, 11.15, 8.06], [4.7, 6.51, 0.68], [11.49, 7.01, 3.36], [9.07, 4.23, 4.31], [5.4, 10.99, 8.93], [1.51, 1.1, 4.74], [1.99, 4.31, 3.87], [2.92, 7.96, 9.59], [1.4, 2.09, 0.9], [1.43, 6.52, 4.39], [3.9, 8.02, 4.86], [3.39, 10.92, 7.67], [10.21, 8.16, 9.0], [6.84, 8.35, 4.68], [4.46, 2.95, 7.35], [5.07, 9.85, 2.85], [0.98, 6.9, 6.72], [5.16, 0.91, 10.09], [11.01, 3.67, 9.18], [0.58, 10.33, 2.28], [9.81, 2.42, 7.51], [6.7, 0.85, 5.24], [7.82, 4.81, 8.37], [6.23, 9.61, 10.66], [5.58, 2.94, 0.35], [6.81, 5.69, 1.18], [3.11, 0.72, 1.54], [11.4, 2.18, 1.82], [2.87, 1.14, 9.99], [11.45, 11.55, 0.69], [3.56, 1.38, 3.7], [7.56, 4.76, 11.05], [1.13, 10.91, 4.56], [11.49, 10.81, 6.14], [3.77, 4.7, 8.77], [8.3, 1.1, 9.14], [10.84, 3.59, 5.66], [3.15, 6.64, 7.57], [5.71, 5.83, 9.51], [8.49, 7.1, 1.91], [1.7, 4.28, 1.56], [8.39, 9.67, 9.67], [1.75, 11.31, 10.92], [11.24, 7.09, 10.88], [8.15, 9.65, 2.3], [8.91, 0.31, 2.02], [3.68, 4.46, 0.24], [0.14, 2.74, 3.99], [8.64, 6.29, 5.6], [4.96, 7.69, 10.76], [5.04, 0.72, 0.33], [9.6, 10.47, 4.74], [5.75, 5.88, 6.33], [1.76, 9.9, 9.01], [12.03, 8.97, 7.63], [2.99, 1.14, 7.69], [11.25, 4.3, 0.86], [1.12, 2.13, 6.8], [9.08, 11.28, 11.26], [3.13, 7.74, 1.9], [9.6, 6.21, 7.76], [6.49, 11.04, 0.52], [10.06, 5.44, 2.52], [9.72, 8.12, 4.46], [1.53, 6.87, 11.18], [3.24, 10.21, 5.48], [10.09, 4.95, 10.97], [6.22, 3.69, 2.44], [1.32, 2.67, 10.78], [7.8, 2.15, 3.44], [0.22, 8.13, 1.49], [11.33, 0.75, 9.98]]}}, "density": {"method": "It's an input.", "g_per_cm3": 2.39}, "pressure": {"method": "The static pressure at that density, in r²SCAN+rVV10 by our DFT code.", "known_error": "It was within 1.5 GPa of VASP's in 19 films. It depends on the quench, and isn't a prediction of a deposited film's stress.", "gpa": -2.0}, "thermal_conductivity": {"method": "Calculated by the harmonic theory of Allen and Feldman, in r²SCAN+rVV10 without spin, by our plane-wave PAW DFT code. That relaxed the cell's atoms again at its volume, to 0.003 eV/Å, and found its force constants by perturbation theory, at 500 eV and the k-point (¼, ¼, ¼). They were interpolated to 4×4×4 wavevectors, with the long-ranged forces of the Born charges. A mode's diffusivity sums its couplings to the others by the heat flux, and we gave that sum's delta function a Gaussian's standard deviation of 1.2 meV, which is four spacings of the lower half of the modes. The modes have Bose–Einstein statistics, and the structure is frozen at every temperature. Anharmonicity, the long free paths of sound waves, any electrons' heat and a film's interfaces are left out.", "known_error": "It failed its check, and can read far too low. For 17 films of silicon nitride, silicon and carbon at room temperature, it gave a median 0.7 of the measured value, and 0.4 to 1.0 for eight in ten. It told them apart no better than one constant does. Hydrogenated silicon came out at a third of the measured value, and a bulk diamond-like carbon at under a tenth. Three carbon films read 0.8 to 1.5 at room temperature, and 0.4 to 0.9 at 100 K.", "cautions": ["Some of these results are doubtful; see the notes after them."], "at_300_k_w_per_m_k": 0.806, "along_x_y_and_z_at_300_k_w_per_m_k": [0.836, 0.79, 0.79], "by_temperature_w_per_m_k": {"100 K": 0.451, "150 K": 0.613, "200 K": 0.709, "250 K": 0.768, "300 K": 0.806, "400 K": 0.848, "500 K": 0.87, "600 K": 0.883}, "notes_on_the_results": {"cautions": ["In this cell, halving or doubling the Gaussian changes the value at 300 K by 10%.", "In this cell, halving or doubling the Gaussian changes the value at 100 K by 18%."]}}, "dielectric_response": {"method": "Perturbation theory in r²SCAN+rVV10 by our DFT code, on a shifted 2×2×2 mesh, with the ions' part from the harmonic modes at Γ. One soft mode can dominate that part in a cell.", "known_error": "These weren't checked against measurements, and defect levels in a quenched cell's gap can inflate them. In 16 cells the electronic constant was a median 7% above that of a method in VASP, and the static one 11%.", "electronic_dielectric_constant": 14.7, "static_dielectric_constant": 17.4, "mean_born_charges_e": {"B": -0.01, "N": -3.49, "Si": 0.84}}, "run_times": ["r²SCAN+rVV10 relaxation, perturbation theory with a field and Allen–Feldman sums in our DFT code (103 atoms): 872 s on 16 vCPUs (AMD EPYC)."]}